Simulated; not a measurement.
{"formula": "LiMoFeAl", "space_group": "F-43m", "property": "Bader charges", "method": {"name": "r²SCAN, with Bader's analysis of the density", "program": "our DFT code", "known_error": "In our tests on over 100 crystals, our DFT code's and VASP's mean charges of an element differed by 0.01 e in the median, and by about 0.3 e at most, in perchlorates, where our DFT code's match a calculation with all the electrons."}, "notes": ["A Bader charge is not an oxidation state: in a salt it's usually smaller, and in an alloy it also counts how the atoms share the space.", "Our own script averages the atoms' charges, and gives any maximum of the density on a bond between two like atoms of a non-metal or metalloid to those atoms.", "Electrons between the atoms, as in an electride, count as an atom's unless the density has a maximum there.", "The remaining notes are on the crystal's structure and ground state.", "r²SCAN puts the magnetic metals Cr, Fe and Co too low in energy beside many of their compounds, so one that has been made can seem unstable, most of all where that element is among its competing phases."], "values": {"mean_charges_e": {"Li": 0.81, "Mo": -0.09, "Fe": -2.12, "Al": 1.4}, "mean_basin_volumes_Å3": {"Li": 2.7, "Mo": 18.0, "Fe": 20.1, "Al": 8.3}}, "structure": {"cell": {"a": 5.81}, "sites": [["Li", "4a", 0, 0, 0], ["Mo", "4c", 0.25, 0.25, 0.25], ["Fe", "4b", 0.5, 0.5, 0.5], ["Al", "4d", 0.75, 0.75, 0.75]], "relaxed_in": "r²SCAN", "starting_structure": "a calculated one from the Open Quantum Materials Database"}, "ground_state": {"method": "r²SCAN", "program": "our DFT code", "energy_above_hull_meV_per_atom": 148, "magnetic_order": "none"}, "run_times": {"this_property": ["Our DFT code, r²SCAN single point with Bader charges (4 atoms, 16×16×16 k-mesh): 22 s on 4 vCPUs (Intel Xeon)."]}}